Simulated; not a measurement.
{"step": "Rh(CH2CHCH2)2* + H* → Rh(CH2CHCH2)* + CH3CHCH2*", "face": "Rh(100)", "about": "Part of a network of reactions for the thermal atomic layer deposition of Rh on itself. The slab was cut from the crystal at rev-vdW-DF2's lattice (a = 3.811 Å), and is 7.6 Å thick, with its lowest 60% of atoms held. In rev-vdW-DF2 its surface energy is 14% above that of the lowest face that was tried, (111). In rev-vdW-DF2's tests of this slab with Cl, CO and an adatom, a finer k-mesh than the energies' moved an energy of adsorption by up to 0.01 eV (0.6%), a wider cell (where the site was the same) by 0.007 eV (0.4%), and more held layers by 0.02 eV (1.1%), where the percentages are of those energies' mean size.", "method": "Plane-wave PAW DFT in our DFT code. rev-vdW-DF2 made the structures and vibrations, from starts that learned potentials proposed, and r²SCAN+rVV10, optB88-vdW and RPBE are single points on those structures. optB88-vdW is close kin to rev-vdW-DF2, so their agreement shows little, and RPBE has no dispersion, so it binds large fragments too weakly. A star marks what is adsorbed. Each fragment is alone in its cell on a clean face, where a film that grows is crowded and rough. Energies are electronic, with no zero-point energy unless they say so. The slab is Rh80, with its lowest 48 atoms held, in a cell of 1.16 nm² by 25 Å, with a dipole correction. Its k-mesh is 2×2 shifted for structures and 3×3 for energies, which are extrapolated from a Gaussian smearing of 0.2 eV. Each energy had a search for lower electronic states. rev-vdW-DF2's also tested for a magnet, and the other methods have spin only where it found one. Wavenumbers are with the slab held still, so by the reduced mass the stretch of a bond to one of its atoms is too low, by up to about half where that atom is much the lighter. Reactants and products are each at their lowest found, and apart, from runs that aren't among those timed here. Atoms count as bonded within 1.22 times the sum of their covalent radii plus 0.1 Å, and hollows of different stacking aren't told apart.", "search": "The learned potential PET-MAD began 32 scans, and refined the lowest, which it also tried at 24 other places. Another learned potential climbed from 32 copies of the lowest tops. DFT tried 3 of the lowest paths, and a lower one may exist. Moves between sites and conformers are taken to be faster than the step. One calculator jumped between all these structures, which is the likely cause of any warning on its trajectory's energy.", "known_errors": ["Against 15 barriers of small molecules on Ru, Rh, Ir and NiAl, derived from measurements (three are those of functionals that match molecular beams, one of them RPBE), the mean absolute error was 0.41 eV (46% of the mean size) in rev-vdW-DF2, 0.50 (55%) in r²SCAN+rVV10, 0.35 (39%) in optB88-vdW and 0.16 (18%) in RPBE. On average rev-vdW-DF2 put the 7 from the gas 0.56 eV (77%) too low, the 5 splittings on the surface 0.29 eV (31%) too low and the 3 recombinations 0.28 eV (22%) too high. In rev-vdW-DF2, 29 differences between them of over 0.2 eV (0.87 on average) were 58% off, and 86% had the right sign. So rev-vdW-DF2 missed our pass mark (0.2 eV and 25%, with differences under 50% off and 85% right in sign). RPBE met it. Trends between faces are barely tested. No measured case had a halogen, a precursor or a large ligand, or was on Mo or a silicide.", "In all 26 whole reactions that were checked against tabulated enthalpies (of metal halides, carbonyls and RuO₄), all four methods put the way from the gaseous precursor to the film too far uphill, by a mean 1.6 to 1.9 eV a molecule (47% to 57% of the mean size). Their spread doesn't show this error, and how it's shared among the steps is unknown.", "A random 162 steps were searched again on PET-MAD alone, about three times as hard and from another seed. In rev-vdW-DF2 its top was over 0.1 eV lower (about 14% of a typical barrier) in 24, and that much higher in 11. Only 10 of the lower ones were converged saddles that lead to the products, and those were at most 0.5 eV lower.", "As a test of the program alone, VASP made r²SCAN+rVV10 single points on the same structures for 1099 steps of smaller fragments without spin. Its barriers differed from our DFT code's by a mean 0.004 eV (0.6% of their mean size), and by at most 0.03."], "outcome": "The top is a saddle that was converged on DFT's forces, with a negative curvature along its mode. DFT relaxations from its two sides gave the structures before and after it. Those could stop at 0.05 eV/Å, so either may be a shelf and no true minimum. It's the highest point of a path of several stages, not all of which DFT followed.", "top_above_the_reactants_eV": {"rev-vdW-DF2": 0.88, "r²SCAN+rVV10": 0.98, "optB88-vdW": 0.87, "RPBE": 0.84, "range": "0.14 eV, 16% of their mean size (0.11 eV without RPBE)"}, "reaction_energy_eV": {"rev-vdW-DF2": 0.35, "r²SCAN+rVV10": 0.51, "optB88-vdW": 0.2, "RPBE": 0.08, "range": "0.43 eV, 151% of their mean size (0.31 eV without RPBE)", "signs": "agree"}, "rates": {"about": "By transition-state theory, at kT/h over the highest in free energy of the top and the two sides, with no tunnelling, diffusion or count of equivalent paths. Where two fragments meet, a constant is per site, and is to be multiplied by both coverages. The adsorbate's atoms vibrate harmonically on a rigid slab, with imaginary modes and those under 50 cm⁻¹ raised to that, which understates the entropy of what is loosely bound.", "°C": [200, 300, 400], "forward": {"rev-vdW-DF2_zero_point_change_to_the_top_eV": 0.0, "rev-vdW-DF2_prefactor_over_the_top_at_300_°C_per_s": "5.1e+12", "log10_rate_constant_per_s": {"rev-vdW-DF2": [3.3, 5.0, 6.2], "r²SCAN+rVV10": [2.2, 4.1, 5.4], "optB88-vdW": [3.4, 5.1, 6.2], "RPBE": [3.8, 5.4, 6.5], "range": [1.6, 1.3, 1.1], "range_without_RPBE": [1.2, 1.0, 0.8]}}, "backward": {"rev-vdW-DF2_zero_point_change_to_the_top_eV": -0.14, "rev-vdW-DF2_prefactor_over_the_top_at_300_°C_per_s": "8.1e+11", "log10_rate_constant_per_s": {"rev-vdW-DF2": [7.8, 8.6, 9.1], "r²SCAN+rVV10": [8.4, 9.1, 9.5], "optB88-vdW": [6.3, 7.3, 8.0], "RPBE": [5.4, 6.5, 7.3], "range": [3.0, 2.6, 2.2], "range_without_RPBE": [2.1, 1.8, 1.5]}}}, "in_rev-vdW-DF2": {"apart": {"Rh(CH2CHCH2)2*": "Rh to 4 Rh; C to 2 Rh (×2); H to 1 Rh; C to 1 Rh (×2)", "H*": "H to 2 Rh", "Rh(CH2CHCH2)*": "Rh to 4 Rh; C to 1 Rh (×2)", "CH3CHCH2*": "C to 1 Rh (×2)"}, "along_the_path": {"before": {"eV_against_the_top_on_the_structures_mesh": -0.71, "parting_Rh1–C7_Å": 2.44, "forming_C2–H18_Å": 3.07, "bonded": "Rh to 4 Rh; C to 1 Rh (×3); C to 2 Rh; H to 1 Rh; H to 4 Rh"}, "top": {"eV_against_the_top_on_the_structures_mesh": 0.0, "parting_Rh1–C7_Å": 2.5, "forming_C2–H18_Å": 1.48, "bonded": "Rh to 4 Rh; C to 1 Rh (×3); C to 2 Rh; H to 1 Rh (×2)"}, "after": {"eV_against_the_top_on_the_structures_mesh": -0.43, "parting_Rh1–C7_Å": 2.5, "forming_C2–H18_Å": 1.1, "bonded": "Rh to 4 Rh; C to 1 Rh (×2); C to 2 Rh; H to 1 Rh"}}, "at_the_top": {"bonds_to_the_slab_Å": {"Rh1–Rh(s)": [2.59, 2.59, 2.6, 2.6], "C2–Rh(s)": [2.28], "C5–Rh(s)": [2.12], "C7–Rh(s)": [2.11], "C10–Rh(s)": [2.11, 2.47], "H12–Rh(s)": [1.95], "H18–Rh(s)": [1.66]}, "own_bonds_Å": {"C2–C5": 1.49, "Rh1–C7": 2.5, "C5–C7": 1.49, "Rh1–H9": 1.93, "C7–H9": 1.15, "C10–H12": 1.15, "Rh1–C13": 2.21, "C10–C13": 1.47, "Rh1–C15": 2.13, "C13–C15": 1.41}, "bader_charge_e": -0.21, "bader_charges_e": {"Rh1": 0.16, "C2": -0.11, "C5": -0.07, "C7": -0.14, "C10": -0.15, "C13": -0.06, "C15": -0.11}, "work_function_eV": {"clean": 5.37, "with_it": 4.29}, "d_band_centre_of_the_bonded_atoms_when_clean_eV": -1.69, "largest_move_of_a_slab_atom_Å": 0.17, "wavenumbers_cm-1": "935i 61 104 114 125 132 140 155 181 184 339 353 383 389 416 418 442 456 573 640 647 705 735 813 873 893 898 922 954 981 1053 1100 1112 1126 1146 1157 1201 1283 1292 1329 1372 1385 1462 1762 2423 2435 2935 2943 2945 2977 2994 3002 3017 3087", "structure_Å": "Rh1 0.00 0.00 1.78; C2 -0.49 3.86 2.23; H3 -1.17 3.01 2.43; H4 -0.63 4.62 3.02; C5 0.94 3.50 2.04; H6 1.65 4.20 2.51; C7 1.36 2.07 2.10; H8 2.40 1.95 2.46; H9 0.70 1.48 2.82; C10 -2.48 -1.67 1.93; H11 -2.24 -2.68 2.28; H12 -3.63 -1.59 1.93; C13 -1.90 -0.58 2.73; H14 -2.50 0.33 2.80; C15 -0.81 -0.75 3.61; H16 -0.38 -1.74 3.76; H17 -0.67 -0.04 4.43; H18 -1.06 4.96 1.42; Rh(s) 1.42 1.38 0.11; Rh(s) 1.36 -1.38 0.05; Rh(s) -1.35 1.31 0.00; Rh(s) -1.38 -1.46 0.14; Rh(s) -1.31 3.98 0.11; Rh(s) 1.37 4.00 0.02; Rh(s) -4.06 -1.39 0.05"}}, "run_times": ["a search for a fragment's poses with the learned potential PET-MAD (97 atoms): 824 s on 16 vCPUs (Intel Xeon).", "a search for a step's saddles with the learned potential PET-MAD (98 atoms): 2,742 s on 16 vCPUs (AMD EPYC).", "rev-vdW-DF2 search for a saddle and its ends in our DFT code, with the learned potential PET-MAD choosing the steps (98 atoms): 1,903 s on 16 vCPUs (AMD EPYC).", "rev-vdW-DF2 relaxation of a slab in our DFT code (80 atoms): 67 s on 16 vCPUs (Intel Xeon).", "rev-vdW-DF2 single point on a slab in our DFT code, with a search for lower electronic states, 3 runs (80 to 98 atoms): 36 to 1,332 s each on 16 vCPUs (AMD EPYC, Intel Xeon).", "r²SCAN+rVV10 single point on a slab in our DFT code, with a search for lower electronic states, 2 runs (80 to 98 atoms): 157 to 260 s each on 16 vCPUs (AMD EPYC).", "optB88-vdW single point on a slab in our DFT code, with a search for lower electronic states, 2 runs (80 to 98 atoms): 56 to 129 s each on 16 vCPUs (AMD EPYC, Intel Xeon).", "RPBE single point on a slab in our DFT code, with a search for lower electronic states, 2 runs (80 to 98 atoms): 65 to 153 s each on 16 vCPUs (Intel Xeon).", "searches for saddles and their ends with a learned potential, and not DFT (98 atoms): 11 s on one shared H100.", "rev-vdW-DF2 force constants of an adsorbate by finite differences in our DFT code, 3 runs (98 atoms): 1,044 to 1,273 s each on 16 vCPUs (AMD EPYC, Intel Xeon)."]}